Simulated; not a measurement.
{"formula": "Cr5Rh6Zn", "space_group": "Immm", "property": "plasma frequency and Fermi velocity", "method": {"name": "r²SCAN", "program": "The DFT code and BoltzTraP2 26.3.1", "known_error": "In our tests on 28 metals, its plasma frequencies missed the measured ones by 13% in the median and were mostly too high, most of all in the magnets Fe and FeSn, at 1.7 and 2.6 times the measured."}, "notes": ["BoltzTraP2 interpolated the bands from 5416 irreducible k-points. The sums over the Fermi surface are at 300 K, without spin–orbit coupling. The plasma frequency is Drude's, unscreened. All electrons are taken to have one mean free path λ, which isn't calculated. Correlations that make electrons heavier are left out.", "These are the figures of the magnetic order that is given, and can change much with that order.", "The remaining notes are on the crystal's structure and ground state.", "r²SCAN puts the magnetic metals Cr, Fe and Co too low in energy beside many of their compounds, so one that has been made can seem unstable, most of all where that element is among its competing phases.", "r²SCAN can give a metal moments that are too large, or that the real one lacks, and can choose the wrong order.", "r²SCAN's large moments on Cr made several metals' volumes over 5% too large in our tests."], "values": {"plasma_frequency_eV": 3.2, "rms_fermi_velocity_1e5_m_per_s": 2.37, "resistivity_times_mean_free_path_1e-16_ohm_m2": 12.7, "lowest_plasma_frequency_eV": 2.95, "highest_plasma_frequency_eV": 3.35, "resistivity_times_mean_free_path_along_best_axis_1e-16_ohm_m2": 11.5, "resistivity_times_mean_free_path_along_worst_axis_1e-16_ohm_m2": 15.6}, "structure": {"cell": {"a": 3.883, "b": 7.18, "c": 11.67}, "sites": [["Cr", "2a", 0, 0, 0], ["Cr", "4i", 0, 0, 0.3283], ["Cr", "4j", 0.5, 0, 0.1634], ["Rh", "4h", 0, 0.2435, 0.5], ["Rh", "8l", 0, 0.2527, 0.1662], ["Zn", "2d", 0.5, 0, 0.5]], "relaxed_in": "r²SCAN", "starting_structure": "a calculated one from the Alexandria database"}, "ground_state": {"method": "r²SCAN", "program": "dft", "energy_above_hull_meV_per_atom": 34, "magnetic_order": "antiferromagnetic"}, "notes_on_the_results": {"notes": ["The plasma frequency is 3.35 eV along a, 3.30 along b and 2.95 along c, with a root mean square of 3.20. On their own k-mesh, these sums have 0.95 states per eV and atom at the Fermi level.", "The resistivity times λ is 11.5 × 10⁻¹⁶ Ω m² along a, 11.7 along b and 15.6 along c, with a harmonic mean of 12.7."]}, "run_times": {"this_property": ["r²SCAN single point with band energies, 48 runs (24 atoms, 270 k-points, spin-polarised): from 61 s (bands at 246 k-points) to 4.8 min (bands at 160 k-points) on 16 vCPUs, summing to 1.8 h.", "BoltzTraP2, band interpolation and Boltzmann transport, 5 runs (24 atoms, 40 bands): from 5 s (50 irreducible k-points) to 32 s (1,938 irreducible k-points) on 4 vCPUs (AMD EPYC), summing to 65 s.", "BoltzTraP2, band interpolation and Boltzmann transport (24 atoms, 40 bands, 5,416 irreducible k-points): 2.0 min on 32 vCPUs (AMD EPYC).", "Together these used 29 vCPU-hours."]}}